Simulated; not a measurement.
{"formula": "Tl2NiCrF6", "space_group": "I4/mmm", "property": "magnetic ground state among collinear orders", "method": {"name": "r²SCAN+U (U = 2.4 eV on Ni and 1 eV on Cr)", "program": "dft", "known_error": "On oxides and halides with a U in our tests, it told rightly whether a magnet has a net moment or is an antiferromagnet in 158 of 184, missed measured ordered moments by 0.3 μB on average, and gave an order to 10 of 11 that really have none. Its competing phases and elements may have used any of our builds. Put on one zero, their energies agreed within 0.13 meV per atom in nine of ten, but about one magnetic run in fifty ended in another state."}, "notes": ["The moments are spins alone, and a site's is that within a sphere whose radius is about 0.4 of its atom's shortest bond.", "A label such as F1 counts that element's sites, in the structure's order.", "The values with spin–orbit coupling rest on a further run, with no atom moved and the spins started along c. All the others leave it out.", "In our tests on five chlorides and bromides, the gap in r²SCAN with a U was up to 1.5 eV too narrow. We have tested no fluoride, whose gap may be several eV too narrow."], "caution": "Some of these results are doubtful; see the notes after them.", "structure": {"cell": {"a": 5.95, "c": 8.084}, "sites": [["Tl", "4d", 0, 0.5, 0.25], ["Ni", "2a", 0, 0, 0], ["Cr", "2b", 0, 0, 0.5], ["F", "4e", 0, 0, 0.2547], ["F", "8h", 0.2408, 0.2408, 0]], "relaxed_in": "r²SCAN+U (U = 2.4 eV on Ni and 1 eV on Cr)", "starting_structure": "a calculated one from the Alexandria database"}, "values": {"magnetic_order": "antiferromagnetic", "kind_of_order_is_decided_in_this_method": true, "net_moment_μB_per_formula_unit": 0.0, "site_moments_μB": {"Ni": [1.72, -1.72], "Cr": [3.12, -3.12], "F1": [0.03, -0.03]}, "with_spin_orbit": {"sizes_of_spin_moments_μB": {"Ni": 1.72, "Cr": 3.12}}, "without_it_on_the_same_k_points": {"sizes_of_spin_moments_μB": {"Ni": 1.72, "Cr": 3.12}}, "list_of_orders": [{"order": "the ground state's order (spins opposed in none of the Cr–Ni pairs at 4.04 Å and all at 4.22 Å)", "energy_meV_per_magnetic_atom": -34}, {"order": "Cr opposed to Ni (spins opposed in all of the Cr–Ni pairs at 4.04 Å and all at 4.22 Å)", "energy_meV_per_magnetic_atom": -23}, {"order": "spins opposed in none of the Cr–Ni pairs at 4.04 Å and half at 4.22 Å", "energy_meV_per_magnetic_atom": -20}, {"order": "spins opposed in half of the Cr–Ni pairs at 4.04 Å and half at 4.22 Å", "energy_meV_per_magnetic_atom": -13.6}, {"order": "parallel spins", "energy_meV_per_magnetic_atom": 0}]}, "ground_state": {"method": "r²SCAN+U", "program": "dft", "energy_above_hull_meV_per_atom": 87}, "notes_on_the_results": {"notes": ["By their coarse meshes of k-points, the list's energies can be several meV off.", "The lowest calculated mixture of competing phases rests on the fitted energy of Ni, with which that metal's compounds are usually off by 0.1 eV for each of its atoms, and seldom by over 0.3. Alloys and other metal-rich compounds of Ni are left out in r²SCAN+U, and one of them might lower the mixture.", "Spins are parallel out to 4.04 Å, and opposed in all of the Cr–Ni pairs at 4.21 Å and in all of the Cr–Cr pairs at 5.83 Å. The spins form alternating (100) layers, 3.0 Å apart. The pairs that F bridges at over 140° are Cr–F–Ni at 4.04 Å (180°), all parallel; and Cr–F–Ni at 4.21 Å (180°), all opposed.", "This is the lowest state found from seven collinear starts. The list's distances and energies, per Ni or Cr atom, are from rougher runs with fewer k-points, on the structure relaxed from parallel spins. With the two compared states relaxed and with the full k-points, this state lies 37 meV per Ni or Cr atom below parallel spins. The list leaves out further states, from −9.0 up.", "The electrons with a U may settle in several states, and this is the lowest that a search found in this cell."]}}